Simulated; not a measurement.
{"material": "amorphous Si₆₅La₃₅ oxide", "nominal_atomic_percent": {"La": 12.39, "O": 64.6, "Si": 23.01}, "how_its_cells_were_made": "The learned potential PET-MAD-S 1.6 cooled 6 melts of about 98 atoms (starting temperature 3600 to 4200 K) at 80 to 92 K/ps, with its pressure corrected to DFT's, to 45% of their starting temperature, and then to 300 K in a few ps. VASP, in r²SCAN+rVV10 without spin, then relaxed each glass's atoms and volume at 0 K. Springs kept the hot anions from pairing. So fast a quench leaves more disorder than a real glass has, and the composition may really crystallise or unmix.", "cell": "Number 2 of 6. One cell's values scatter about the glass's.", "atoms_in_the_cell": {"La": 12, "O": 64, "Si": 23}, "structure": {"method": "A learned potential's quench, last relaxed in r²SCAN+rVV10 by our DFT code.", "cubic_cell_side_angstrom": 11.589, "positions_angstrom": {"La": [[6.42, 6.8, 0.01], [10.83, 6.62, 10.51], [5.07, 0.26, 4.15], [6.41, 3.34, 5.57], [11.48, 3.21, 1.57], [3.91, 8.59, 2.0], [4.17, 3.72, 10.4], [8.02, 9.27, 8.74], [9.25, 0.29, 0.31], [2.64, 0.34, 0.41], [9.07, 5.84, 2.83], [0.43, 9.96, 9.78]], "O": [[5.78, 2.96, 0.87], [11.38, 5.81, 1.23], [2.17, 10.24, 2.13], [3.37, 8.36, 8.83], [7.32, 1.25, 5.17], [7.19, 5.13, 7.39], [7.07, 0.78, 0.15], [10.19, 1.01, 2.29], [9.68, 8.71, 5.95], [2.98, 1.08, 4.34], [4.04, 7.4, 11.28], [0.3, 7.35, 6.26], [10.69, 2.1, 11.17], [0.52, 8.32, 1.41], [8.85, 7.1, 0.61], [8.71, 9.62, 1.58], [5.82, 3.54, 3.44], [0.22, 6.86, 3.6], [11.53, 0.47, 7.86], [4.66, 5.18, 1.42], [1.76, 5.51, 5.21], [4.3, 8.09, 6.41], [0.26, 10.8, 0.41], [7.69, 6.89, 9.3], [1.5, 1.58, 2.17], [2.29, 1.6, 7.25], [8.06, 8.44, 3.81], [9.74, 2.23, 8.71], [9.6, 6.25, 6.87], [10.54, 4.48, 10.03], [9.66, 11.22, 9.45], [4.92, 1.67, 6.34], [4.77, 0.53, 1.66], [0.3, 0.67, 4.36], [3.03, 4.34, 3.21], [2.73, 9.67, 11.05], [7.5, 9.02, 10.96], [2.4, 4.12, 0.58], [7.14, 5.14, 1.65], [0.7, 2.72, 9.09], [1.38, 7.62, 10.28], [6.18, 4.89, 9.99], [7.98, 5.25, 4.96], [10.1, 8.99, 10.94], [4.04, 3.3, 8.25], [2.23, 8.14, 4.76], [4.52, 1.49, 10.9], [6.91, 10.78, 3.13], [9.47, 11.31, 4.54], [7.43, 7.56, 6.25], [1.78, 0.39, 9.65], [6.32, 8.45, 1.81], [5.22, 6.6, 8.32], [8.95, 0.33, 7.05], [11.16, 10.21, 2.92], [9.88, 3.95, 2.78], [10.54, 8.21, 8.4], [4.41, 7.2, 3.78], [1.17, 3.05, 4.34], [5.87, 9.18, 8.31], [7.53, 10.19, 5.86], [4.27, 9.7, 4.24], [3.42, 3.62, 5.75], [2.3, 6.47, 1.91]], "Si": [[9.95, 0.69, 8.25], [4.72, 8.12, 7.96], [3.64, 2.46, 6.93], [0.64, 9.93, 1.75], [3.06, 4.99, 1.75], [6.59, 5.85, 8.75], [5.62, 1.33, 0.53], [8.08, 6.04, 6.33], [0.7, 6.85, 2.03], [3.89, 8.25, 4.87], [8.3, 0.06, 5.57], [8.82, 8.67, 0.24], [2.35, 4.12, 4.66], [10.66, 0.06, 3.51], [1.16, 6.98, 4.96], [5.91, 4.16, 1.97], [1.57, 1.51, 3.8], [1.26, 1.32, 8.45], [7.38, 9.4, 2.59], [10.79, 2.94, 9.77], [8.15, 8.77, 5.39], [10.47, 7.64, 6.91], [2.93, 8.19, 10.4]]}}, "density": {"method": "The volume that VASP's r²SCAN+rVV10 gave after the learned potential's quench.", "known_error": "It was 4% from the measured density (root mean square) in 45 oxide glasses and dense films.", "g_per_cm3": 3.56}, "thermal_conductivity": {"method": "Calculated by the harmonic theory of Allen and Feldman, in r²SCAN+rVV10 without spin, by our plane-wave PAW DFT code. That relaxed the cell's atoms again at its volume, to 0.003 eV/Å, and found its force constants by perturbation theory, at 500 eV and Γ. They were interpolated to 4×4×4 wavevectors, with the long-ranged forces of the Born charges. A mode's diffusivity sums its couplings to the others by the heat flux, and we gave that sum's delta function a Gaussian's standard deviation of 1.3 meV, which is four spacings of the lower half of the modes. The modes have Bose–Einstein statistics, and the structure is frozen at every temperature. Anharmonicity, the long free paths of sound waves, any electrons' heat and a film's interfaces are left out.", "known_error": "It usually reads low, and it failed its check on films. For about 55 bulk oxide glasses at room temperature, it gave a median 0.8 of the measured value, and 0.65 to 1.1 for eight in ten. About a quarter of those were measured as diffusivities, which we multiplied by our own heat capacities. For 19 oxide and nitride films the median was 0.8 too, but that range was 0.5 to 1.6, and it predicted the changes between one laboratory's films no better than assuming none. In–Zn and In–Ga–Zn oxides read 0.45 to 0.75, and no oxide of Hf or Zr could be checked. Other temperatures are nearly unchecked, and the cold values can be much lower still, as Si₃N₄'s was at 100 K.", "at_300_k_w_per_m_k": 0.57, "along_x_y_and_z_at_300_k_w_per_m_k": [0.561, 0.555, 0.594], "by_temperature_w_per_m_k": {"100 K": 0.339, "150 K": 0.428, "200 K": 0.49, "250 K": 0.535, "300 K": 0.57, "400 K": 0.619, "500 K": 0.651, "600 K": 0.671}}, "dielectric_response": {"method": "Perturbation theory in r²SCAN+rVV10 by our DFT code, on a shifted 2×2×2 mesh, with the ions' part from the harmonic modes at Γ. One soft mode can dominate that part in a cell.", "known_error": "These weren't themselves checked against measurements. In 356 oxide cells both constants were a median 2% above those of a method in VASP, whose static constant erred by about 25% against measured oxides. That one was 1.6 to 1.8 times too high for five of nine films with much La or Zr, and only 0.4 to 0.6 of the four highest measured constants, those of Nb₂O₅, SrTa₂O₆, LaLuO₃ and a bismuth borate.", "electronic_dielectric_constant": 2.7, "static_dielectric_constant": 8.64, "mean_born_charges_e": {"La": 3.83, "O": -1.88, "Si": 3.23}}, "run_times": ["r²SCAN+rVV10 relaxation, perturbation theory with a field and Allen–Feldman sums in our DFT code (99 atoms): 513 s on 16 vCPUs (AMD EPYC)."]}